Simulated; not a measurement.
{"formula": "BiP2O6", "space_group": "Cmcm", "property": "optical response and colour of a metal", "method": {"name": "r²SCAN", "program": "dft", "known_error": "In our tests on 21 metals, its reflectance near 633 nm missed the measured one by 4 percentage points in the median, but by 19 to 28 in copper, TiN and AuAl₂, and in an earlier test by 38 in VN."}, "notes": ["The spectrum is that of independent particles, without local fields or spin–orbit coupling. The free electrons' damping isn't calculated, but taken as 0.1 eV. The transitions between bands are smeared by 0.1 eV, and their lifetimes, which would smooth peaks and dips, are left out.", "A reflectance is a flat surface's at normal incidence, and the colour is that of its mirror reflection in daylight. They and ε are means over polarisations. The film is free-standing and has that mean ε, and the sunlight is AM1.5G. The sphere is far smaller than the wavelength, and a value for a range is a mean over photon energy. The dip is the lowest clear local minimum from 390 to 750 nm, and its place is only rough.", "The lowest plasmon is taken as the first energy at which ε₁ rises through zero with an ε₂ under 2, or under 5 if that zero is sharp. The strongest peak of energy loss can lie far higher."], "caution": "Some of these results are doubtful; see the notes after them.", "values": {"unscreened_plasma_energy_of_free_electrons_eV": 1.69, "least_unscreened_plasma_energy_over_polarisations_eV": 0.1, "polarisation_of_plasmon_and_onset": "along c", "lowest_plasmon_eV": 1.57, "interband_onset_eV": 3.69, "width_of_clear_window_above_plasmon_eV": 2.12, "reflectance_percent": {"450 nm": 10, "550 nm": 8, "633 nm": 7, "650 nm": 7}, "permittivity_at_633_nm": {"ε1": 3.0, "ε2": 0.05}, "dip_in_reflectance": {"wavelength_nm": 670, "reflectance_percent": 7}, "interband_ε2": {"0.5 eV": 0.01, "0.75 eV": 0.01, "1 eV": 0.01, "1.25 eV": 0.01, "1.5 eV": 0.01, "2 eV": 0.02, "3 eV": 0.16, "5 eV": 2.7}, "colour_CIELAB": {"L*": 34, "a*": 0, "b*": -6, "C*": 6}, "sunlight_absorbed_by_an_opaque_piece_percent": 81, "daylight_through_a_10_nm_film_percent": 98, "width_of_hyperbolic_range_eV": 1.22, "absorption_of_a_small_sphere_in_water_um2_per_um3": {"400 to 700 nm": 0.39, "700 to 1350 nm": 11}, "mean_interband_ε2_from_800_to_2500_nm": 0.01}, "structure": {"cell": {"a": 11.295, "b": 9.226, "c": 5.028}, "sites": [["Bi", "4c", 0, 0.0946, 0.25], ["P", "8g", 0.201, 0.4147, 0.25], ["O", "8e", 0.354, 0, 0], ["O", "8g", 0.1478, 0.2669, 0.25], ["O", "8g", 0.1677, 0.9247, 0.25]], "relaxed_in": "r²SCAN", "starting_structure": "a calculated one from the Alexandria database"}, "ground_state": {"method": "r²SCAN", "program": "dft", "energy_above_hull_meV_per_atom": 106, "magnetic_order": "none"}, "notes_on_the_results": {"notes": ["The free electrons' plasma energy is 1.69 eV (0.1 along a, 0.1 along b and 2.9 along c). The plasmon is given for light polarised along c, where the crystal conducts best. With the transitions between bands, the lowest plasmon lies at 1.57 eV, where that polarisation's ε₁ rises through zero and ε₂, with the free electrons' part, is 0.22. By axis, the lowest plasmons are: none under 8 eV along a, 5.15 eV along b and 1.57 eV along c.", "Up to 8 eV, the mean ε₂ of the transitions between bands has local peaks of 4.1 at 4.7 eV and 2.5 at 6.9 eV. For light polarised along c, the ε₂ of the transitions between bands first reaches 1 at 3.69 eV. It stays under 1 from the plasmon up to 3.69 eV, which is a clear window of 2.12 eV.", "At 633 nm, by axis, ε is 3.7 + 0.00i along a, 4.1 + 0.05i along b and 1.3 + 0.11i along c. Depending on the polarisation, it reflects 10% along a, 12% along b and 1% along c, a contrast of 11 points.", "Between 0.5 and 5 eV, a small sphere of it in water absorbs with its most prominent peak at 1.11 eV, where its cross-section for each volume is 64 μm² per μm³ and ε is −3.5 + 0.62i for the polarisation that absorbs most. The sphere's plasmon needs ε₁ near −3.5 and a small ε₂.", "From 0.3 eV, the lowest energy that is looked at, to 1.52 eV the crystal is hyperbolic: ε₁ is negative for one polarisation and positive for another, and in both larger in size than ε₂. The loss matters least at 0.92 eV, where ε is 3.5 + 0.00i along a, 3.9 + 0.03i along b and −6.6 + 1.1i along c. Its upper end is set by the negative ε₁, and just beyond it ε is −0.20 + 0.24i along c.", "Its free electrons move almost only along one direction. Such a metal often opens a gap by a Peierls distortion, which needs a larger cell or less symmetry than the relaxation allows.", "The remaining notes are on the crystal's structure and ground state.", "The ground state's bands, in r²SCAN, touch or overlap only slightly, and that functional can close a real gap."]}, "run_times": {"this_property": ["r²SCAN single point with independent-particle optics (18 atoms, 240 k-points, 120-point k-mesh for the optics, 143 bands, k·p interpolation between the k-points): 27 s on 16 vCPUs (AMD EPYC)."]}}